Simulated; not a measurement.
{"formula": "MoSeS", "space_group": "P-6m2", "property": "point defect", "of": {"defect": "F on S's site"}, "method": {"name": "r²SCAN+rVV10 supercell at one k-point, searched from several starting structures in PBEsol, corrected for its size, and set against HSE06's band edges", "program": "VASP 6.6.1, with our DFT code for the band edges and the permittivity, and pydefect 0.10.1 for the correction", "known_error": "Twenty donors' levels were 0.15 eV from measured ones on average, but the seven deeper than 0.1 eV were 0.4 off and the worst 1.4; formation energies were 0.5 eV off for Schottky and Frenkel pairs, nearly all in halides, and a like calculation of neutral oxygen vacancies was 0.8 eV off."}, "notes": ["Charges from +1 to −1 were calculated, in a supercell of 54 atoms whose images lie 9.7 Å apart. There, at one mean-value k-point, away from Γ, VASP relaxed nine defect structures with PBEsol, and then, with r²SCAN+rVV10, the best at each charge that the defect held. A relaxation stops, often at its first step in the second functional, once it is predicted to gain under 4 meV more in the first or 8 meV in the second, and that gain is counted. One that runs out of steps may have up to 50 meV left. The size correction (after Kumagai and Oba) uses a static permittivity of 6.4 to 15.8 by axis.", "F₂ is taken as no richer than at 1000 K and 1 bar, and all else is at 0 K.", "Only the nearest neighbours are listed, so longer bonds may be left out."], "caution": "The crystal's structure or ground state is in some doubt; see the notes after the results.", "values": {"host_band_gap_eV": 0.99, "stable_charges": [1, 0], "transition_levels": [{"charges": "+1/0", "above_valence_band_eV": 0.33, "below_conduction_band_eV": 0.65}], "formation_energy_with_fermi_level_at_valence_band_top_eV": {"+1": 1.09, "0": 1.42, "-1": 2.63}, "formation_energy_with_fermi_level_in_mid_gap_eV": 1.42, "growth_for_these_energies": {"favours_the_defect": "most", "chemical_potentials_from_elements_at_0_K_eV": {"F": -3.47, "S": -1.49}, "in_equilibrium_with": ["the phases into which the crystal would decompose, in its place", "elemental Mo", "solid MoS₂ from the Materials Project", "solid MoF₃ from the Materials Project"]}, "unpaired_electrons": {"+1": 0, "0": 1}, "capture_of_a_carrier": {"charge_before": 1, "captures": "electron", "zero_phonon_line_eV": 0.65, "relaxation_energy_eV": 0.32, "mean_phonon_energy_meV": 16, "huang_rhys_factor": 19.9, "classical_barrier_to_nonradiative_capture_eV": 0.08, "emission_peak_if_radiative_eV": 0.33, "emission_width_at_300_K_eV": 0.31}}, "structure": {"cell": {"a": 3.237, "c": 12.766}, "sites": [["Mo", "1a", 0, 0, 0], ["Mo", "1d", "1/3", "2/3", 0.5], ["Se", "2g", 0, 0, 0.3683], ["S", "2h", "1/3", "2/3", 0.1204]], "relaxed_in": "r²SCAN+rVV10", "starting_structure": "a calculated one from the Alexandria database"}, "ground_state": {"method": "r²SCAN+rVV10", "program": "our DFT code", "energy_above_hull_meV_per_atom": 13, "magnetic_order": "none"}, "notes_on_the_results": {"notes": ["Aligned by the mean electrostatic potential, HSE06's valence-band top lies 0.25 eV below r²SCAN+rVV10's, and its conduction-band bottom 0.06 eV above r²SCAN+rVV10's, whose gap is 0.67 eV with the supercell's settings. Unless it is said below, a deep level stays put while those edges move, so its depth changes by that edge's shift.", "No negative state was found to be stable in the gap (though the crossing (0/−1) lies only 0.22 eV inside the conduction band).", "At a charge of +1, it has 3 Mo at 2.24 Å, where S had 3 Mo at 2.42 Å, and lies 0.3 Å off the site. At a charge of 0, with one unpaired electron and 77% of the atoms' spin on one Mo, it has 2 Mo at 2.16 Å, where S had 3 Mo at 2.42 Å (of which 1 Mo is now 2.76 Å away), and lies 0.4 Å off the site.", "These energies put the crystal 13 meV per atom above its competing phases of other formulas, which is within the functional's error, so it is taken as level with them, which narrows the chemical potentials' range or fixes them.", "At a charge of +1 the defect can capture an electron from the conduction-band bottom, which frees 0.65 eV. The atoms then move, by 2.6 amu^½ Å in mass-weighted distance, and give 0.32 eV to phonons, so the emission peaks at 0.33 eV. By the forces that set off that motion, the phonons' mean energy is 16 meV, and so the Huang–Rhys factor is 20. That makes the band 0.17 eV wide at half its height in the cold, and 0.31 eV at 300 K. The two states' parabolas cross 0.08 eV up, which is the classical barrier to capture without light. Any error in HSE06's gap passes into these energies. Stiff modes rule the phonons' mean energy, so the Huang–Rhys factor is a lower bound. In our tests in GaN, this method's emission peaks were 0.15 to 0.9 eV too low.", "The remaining notes are on the crystal's structure and ground state.", "At its size, the gap in r²SCAN+rVV10 is typically 20 to 40% too narrow, by our tests, and can be under half the real one."]}, "run_times": {"this_property": ["Our DFT code, r²SCAN single point, 2 runs (6 atoms): 5 s (98 k-points) and 7 s (432 k-points) on 4 vCPUs (AMD EPYC).", "Our DFT code, r²SCAN single point with band energies, 3 runs (6 atoms): from 6 s (300 k-points, bands at 13 k-points) to 13 s (300 k-points, bands at 124 k-points) on 4 vCPUs (AMD EPYC), summing to 30 s.", "Our DFT code, HSE06 single point with band energies (6 atoms, 243 k-points, bands at 2 k-points): 40 s on 16 vCPUs (AMD EPYC).", "Our DFT code, HSE06 single point (6 atoms, 243 k-points): 28 s on 16 vCPUs (AMD EPYC).", "Our DFT code, r²SCAN DFPT Γ-point phonons, permittivity and Born charges with their ground state (6 atoms, 300 k-points, further k-points of its own for the field's response): 24 s on 16 vCPUs (AMD EPYC).", "pydefect, finite-size charge corrections, 16 runs: 2 to 6 s each on 4 vCPUs (AMD EPYC), summing to 41 s.", "Its runs, timed or not, include those on the perfect crystal, and any on an element, but not those behind its hull of competing phases."]}}